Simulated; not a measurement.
{"formula": "Ni5Ir2Zn", "space_group": "Fmm2", "property": "Mössbauer parameters", "of": {"nucleus": "193Ir"}, "method": {"name": "r²SCAN", "program": "dft", "known_error": "These runs use the DFT code's usual PAW data, as the ground state did."}, "notes": ["The hyperfine field rests on the calculated magnetic order, leaves out its orbital and dipolar parts, which can be as large, and isn't given as a value. It has hardly been tested at this nucleus, and may be several times off.", "Spin–orbit coupling is left out, which can move the gradients at and beside Ir. In our tests it moved some heavy elements' by next to nothing, and Bi's in Bi₂Se₃ by over half.", "The gradients are those of the magnetic state, whose order, uneven filling of the orbitals or slight distortion can give a site a gradient or an asymmetry that the structure's symmetry forbids.", "The remaining notes are on the crystal's structure and ground state.", "r²SCAN can give a metal moments that are too large, or that the real one lacks, and can choose the wrong order."], "values": {"sites": {"Ir": {"isomer_shift_mm_per_s": 0.9, "quadrupole_splitting_mm_per_s": -0.66, "Vzz_1e21_V_per_m2": -4.22, "asymmetry": 0.32, "Vzz_axis": "along a (towards a neighbouring Ir)", "contact_hyperfine_field_T": null}}}, "structure": {"cell": {"a": 5.186, "b": 8.345, "c": 8.788}, "sites": [["Ni", "4a", 0, 0, 0], ["Ni", "8b", 0.25, 0.25, 0.0804], ["Ni", "8d", 0.2459, 0, 0.2492], ["Ir", "8c", 0, 0.2453, 0.8284], ["Zn", "4a", 0, 0, 0.5051]], "relaxed_in": "r²SCAN", "starting_structure": "a calculated one from the Alexandria database"}, "ground_state": {"method": "r²SCAN", "program": "dft", "energy_above_hull_meV_per_atom": 39, "magnetic_order": "ferromagnetic"}, "notes_on_the_results": {"notes": ["The parameters are for atoms at rest. Velocities are for the γ ray of 73 keV. The splitting has the sign of eQVzz, for the ground level's tabulated quadrupole moment Q of +751 mb (Stone, IAEA, INDC(NDS)-0833, 2021).", "At Ir the calculation gives a contact hyperfine field of −32.1 T, counted as positive along the crystal's net spin moment.", "By Löwdin's projections in the DFT code, Ir's d orbitals hold 8.07 electrons, and dxy + dx²−y² − (dxz + dyz)/2 − dz² is +0.17, with z along the axis of Vzz. These counts move charge from anions to cations, so they compare only between sites with like neighbours, and to about 0.03 electron. A positive imbalance makes Vzz more positive, but uneven p orbitals, which aren't counted, often outweigh it.", "The isomer shift is against Ir metal, from the density at the nucleus by a straight line that is fitted to the measured shifts of 7 sites. So few sites make the known error itself unsure, and five of them are complex ions, which we calculated in salts of our own choice."]}, "run_times": {"this_property": ["r²SCAN single point with electric field gradients (8 atoms, 17×17×17 k-mesh, spin-polarised): 5.0 min on 16 vCPUs (Intel Xeon).", "r²SCAN single point with electric field gradients on a coarser k-mesh as a check (8 atoms, 13×13×13 k-mesh, spin-polarised): 87 s on 16 vCPUs (Intel Xeon).", "r²SCAN single point (8 atoms, 10×10×10 k-mesh, spin-polarised): 71 s on 16 vCPUs (AMD EPYC).", "Together these used 2.0 vCPU-hours."]}}